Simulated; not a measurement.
{"formula": "K3Ca2UTe6", "space_group": "C2/m", "property": "Bader charges", "method": {"name": "r²SCAN+rVV10, with Bader's analysis of the density", "program": "our DFT code", "known_error": "In our tests on over 100 crystals, our DFT code's and VASP's mean charges of an element differed by 0.01 e in the median, and by about 0.3 e at most, in perchlorates, where our DFT code's match a calculation with all the electrons."}, "notes": ["A Bader charge is not an oxidation state: in a salt it's usually smaller, and in an alloy it also counts how the atoms share the space.", "Our own script averages the atoms' charges, and gives any maximum of the density on a bond between two like atoms of a non-metal or metalloid to those atoms.", "The values leave out spin–orbit coupling.", "The remaining notes are on the crystal's structure and ground state.", "A partly filled 5f shell has several states in r²SCAN, and a calculation can end in one that is up to 0.1 eV per atom above the lowest, with another gap and another ranking of the magnetic orders.", "The ground state's moments on uranium are the spins alone, without the orbital moments that spin–orbit coupling brings. The real moments on uranium, and their order, may be quite different, or they may vanish.", "With moments on an open 5f shell, the gap in r²SCAN+rVV10 was typically one to two thirds of HSE06's in our tests, both without spin–orbit coupling, which may narrow them.", "With spin–orbit coupling a gap in r²SCAN+rVV10 is usually too narrow, so it needn't be nearer the real one than the gap without.", "r²SCAN+rVV10 can choose the wrong magnetic order, or give one to a crystal that really has none."], "caution": "The crystal's structure or ground state is in some doubt; see the notes after the results.", "structure": {"cell": {"a": 7.841, "b": 13.574, "c": 8.473, "beta": 107.95}, "sites": [["K", "2a", 0, 0, 0], ["K", "4g", 0, 0.3279, 0], ["Ca", "4h", 0, 0.1659, 0.5], ["U", "2d", 0, 0.5, 0.5], ["Te", "4i", 0.2556, 0, 0.7133], ["Te", "8j", 0.2289, 0.3414, 0.7116]], "relaxed_in": "r²SCAN+rVV10", "starting_structure": "a calculated one from the Alexandria database"}, "values": {"mean_charges_e": {"K": 0.79, "Ca": 1.47, "U": 1.81, "Te": -1.19}, "mean_basin_volumes_Å3": {"K": 22.5, "Ca": 14.9, "U": 22.0, "Te": 51.6}}, "ground_state": {"method": "r²SCAN+rVV10", "program": "our DFT code", "energy_above_hull_meV_per_atom": 0, "magnetic_order": "antiferromagnetic"}, "notes_on_the_results": {"notes": ["The remaining notes are on the crystal's structure and ground state.", "The ground state's band edges weren't searched for again with spin–orbit coupling, so its gap with that may be too wide."]}, "run_times": {"this_property": ["Our DFT code, r²SCAN+rVV10 single point with Bader charges (24 atoms, 60 k-points, spin-polarised): 78 s on 16 vCPUs (AMD EPYC)."]}}